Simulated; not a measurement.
{"formula": "Pb2GdSbO6", "space_group": "C2/m", "property": "orbital make-up of the electronic states", "method": {"name": "r²SCAN, with Löwdin's projections of the states", "program": "our DFT code", "known_error": "In our tests on 61 crystals, our DFT code and VASP agreed within 0.05 eV on a centre and 1 point on a share nine times in ten, but another choice of orbitals often changes a share by 10 to 60% of itself, and typically moves a centre by 0.1 eV, or by 0.3 for an early metal's d and 0.7 for a metal's p."}, "notes": ["Our DFT code projects the states on free atoms' orbitals, made orthogonal by Löwdin's method, and our own script averages over energy, so counts and shares are approximate.", "A shell's centre is the mean energy of the middle 80% of its filled states, over all its element's atoms, and its marks are the means around their 10% and 90% points. Its count includes its share of the bonds, so a formally empty shell has one too.", "What a shell has below the lowest energy that is counted, as in the 2s bands of N, O and F, is left out, so its count can be short.", "r²SCAN puts Gd's filled 4f states about 3 eV too high, and its empty ones too low.", "Energies are from the valence-band top, and states are counted down to −12 eV, or −17 for Pb 6s and Sb 5s. A shell may have gaps between its marks, so its centre is a mean and needn't be a level. Weight in a distant band can pull a mark far out, and the centre too.", "The shares of the highest filled and the lowest empty state are means over any states that are degenerate with them. Those within 0.3 eV can differ, since a flatter band nearby can outweigh that state.", "The rest of the states lies in shells that aren't named, such as most elements' outer s, or in no orbital, as between the atoms. Most metals' empty p shells aren't projected on, so their neighbours' counts and shares take in part of that weight.", "The d shell of Gd is wide enough to take in part of the neighbours' states, so its weight in the filled states can be too high.", "These states are calculated without spin–orbit coupling, which would split Gd 4f, Pb 6p and Sb 5p.", "The remaining notes are on the crystal's structure and ground state.", "The gap in r²SCAN is typically 20 to 30% too narrow, by our tests.", "With spin–orbit coupling a gap in r²SCAN is usually too narrow, so it needn't be nearer the real one than the gap without.", "r²SCAN can choose the wrong magnetic order, or give one to a crystal that really has none."], "caution": "The crystal's structure or ground state is in some doubt; see the notes after the results.", "structure": {"cell": {"a": 10.056, "b": 5.879, "c": 6.018, "beta": 124.6}, "sites": [["Pb", "4i", 0.244, 0, 0.7166], ["Gd", "2a", 0, 0, 0], ["Sb", "2d", 0, 0.5, 0.5], ["O", "4i", 0.2699, 0, 0.194], ["O", "8j", 0.052, 0.2613, 0.3229]], "relaxed_in": "r²SCAN", "starting_structure": "a calculated one, made by putting other elements into a structure from the Materials Project or the Crystallography Open Database and relaxing it with the learned potential PET-OMat"}, "values": {"filled_shells": {"Pb 6s": {"electrons_per_atom": 1.9, "centre_eV": -5.74, "lower_mark_eV": -7.4, "upper_mark_eV": -0.5}, "Pb 6p": {"electrons_per_atom": 0.9, "centre_eV": -2.85, "lower_mark_eV": -4.4, "upper_mark_eV": -1.5}, "Gd 5d": {"electrons_per_atom": 1.3, "centre_eV": -3.43, "lower_mark_eV": -7.1, "upper_mark_eV": -1.2}, "Gd 4f": {"electrons_per_atom": 7.1, "centre_eV": -2.41, "lower_mark_eV": -2.8, "upper_mark_eV": -1.6}, "Sb 5s": {"electrons_per_atom": 0.7, "centre_eV": -7.8, "lower_mark_eV": -8.1, "upper_mark_eV": -7.0}, "Sb 5p": {"electrons_per_atom": 1.1, "centre_eV": -4.56, "lower_mark_eV": -5.3, "upper_mark_eV": -3.6}, "O 2p": {"electrons_per_atom": 5.0, "centre_eV": -2.25, "lower_mark_eV": -5.3, "upper_mark_eV": -0.7}}, "shares_within_0.3_eV_of_the_valence_band_top_percent": {"O 2p": 79, "Pb 6s": 16, "Gd 4f": 1, "Pb 6p": 1, "Gd 5d": 1, "the rest": 2}, "shares_within_0.3_eV_of_the_conduction_band_bottom_percent": {"Pb 6p": 72, "O 2p": 7, "Gd 5d": 5, "the rest": 15}, "shares_of_the_highest_filled_state_percent": {"O 2p": 76, "Pb 6s": 20, "Pb 6p": 1, "the rest": 2}, "shares_of_the_lowest_empty_state_percent": {"Pb 6p": 72, "O 2p": 6, "Gd 5d": 6, "the rest": 16}, "other_spins_edge_below_the_valence_band_top_eV": 0.0, "other_spins_edge_above_the_conduction_band_bottom_eV": 0.03, "top_and_bottom_have_opposite_spins": true}, "ground_state": {"method": "r²SCAN", "program": "our DFT code", "energy_above_hull_meV_per_atom": 40, "magnetic_order": "ferromagnetic", "kind_of_order_is_decided_in_this_method": false}, "notes_on_the_results": {"notes": ["The remaining notes are on the crystal's structure and ground state.", "Another structure of this formula, one built by analogy with a form of Pb₂TmSbO₆, in space group C2/c, lies 12 meV per atom below the crystal.", "The magnetic order is undecided, since the lowest states are too close to rank with confidence."]}, "run_times": {"this_property": ["Our DFT code, r²SCAN single point with density of states (10 atoms, 6×6×6 k-mesh, 13×13×13 k-mesh for the density of states, spin-polarised): 2.0 min on 16 vCPUs (Intel Xeon)."]}}